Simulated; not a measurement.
{"formula": "LaY2Al9", "space_group": "R-3m", "property": "optical response and colour of a metal", "method": {"name": "r²SCAN", "program": "dft", "known_error": "In our tests on 21 metals, its reflectance near 633 nm missed the measured one by 4 percentage points in the median, but by 19 to 28 in copper, TiN and AuAl₂, and in an earlier test by 38 in VN."}, "notes": ["The spectrum is that of independent particles, without local fields or spin–orbit coupling. The free electrons' damping isn't calculated, but taken as 0.1 eV. The transitions between bands are smeared by 0.1 eV, and their lifetimes, which would smooth peaks and dips, are left out.", "A reflectance is a flat surface's at normal incidence, and the colour is that of its mirror reflection in daylight. They and ε are means over polarisations. The film is free-standing and has that mean ε, and the sunlight is AM1.5G. The sphere is far smaller than the wavelength, and a value for a range is a mean over photon energy. The dip is the lowest clear local minimum from 390 to 750 nm, and its place is only rough.", "r²SCAN misplaces the f levels of La, so the transitions from or to them are unreliable.", "The lowest plasmon is taken as the first energy at which ε₁ rises through zero with an ε₂ under 2, or under 5 if that zero is sharp. The strongest peak of energy loss can lie far higher. Over 8 eV ε₁ often grazes zero, so the plasmon can be many eV wide, and another zero could have counted. Its energy hasn't been tested against measurement."], "values": {"unscreened_plasma_energy_of_free_electrons_eV": 3.53, "least_unscreened_plasma_energy_over_polarisations_eV": 3.21, "polarisation_of_plasmon_and_onset": "across c", "lowest_plasmon_eV": 14.26, "interband_onset_eV": null, "reflectance_percent": {"450 nm": 63, "550 nm": 62, "633 nm": 66, "650 nm": 66}, "permittivity_at_633_nm": {"ε1": -10, "ε2": 26}, "dip_in_reflectance": {"wavelength_nm": 410, "reflectance_percent": 61}, "interband_ε2": {"0.5 eV": 120, "0.75 eV": 67, "1 eV": 62, "1.25 eV": 51, "1.5 eV": 40, "2 eV": 25, "3 eV": 18, "5 eV": 5.9}, "plasmonic_quality_−ε1/ε2_at_633_nm": 0.39, "colour_CIELAB": {"L*": 83, "a*": 2, "b*": 0, "C*": 2}, "sunlight_absorbed_by_an_opaque_piece_percent": 32, "daylight_through_a_10_nm_film_percent": 17, "width_of_hyperbolic_range_eV": 0.0, "absorption_of_a_small_sphere_in_water_um2_per_um3": {"400 to 700 nm": 12, "700 to 1350 nm": 3.2}, "mean_interband_ε2_from_800_to_2500_nm": 63}, "structure": {"cell": {"a": 5.61, "c": 26.34}, "sites": [["La", "3a", 0, 0, 0], ["Y", "6c", 0, 0, 0.1415], ["Al", "3b", 0, 0, 0.5], ["Al", "6c", 0, 0, 0.3357], ["Al", "18h", 0.1631, 0.8369, 0.2492]], "relaxed_in": "r²SCAN", "starting_structure": "a calculated one from the Alexandria database"}, "ground_state": {"method": "r²SCAN", "program": "dft", "energy_above_hull_meV_per_atom": 28, "magnetic_order": "none"}, "notes_on_the_results": {"notes": ["The free electrons' plasma energy is 3.53 eV (3.7 across c and 3.2 along c). The plasmon is given for light polarised across c, where the crystal conducts best. With the transitions between bands, the lowest plasmon lies at 14.26 eV, where that polarisation's ε₁ rises through zero and ε₂, with the free electrons' part, is 0.10.", "For light polarised across c, the ε₂ of the transitions between bands is already over 1 at 0.3 eV, the lowest energy that is looked at, so no onset is given. A clear window, in which it stays under 1 just above the plasmon, is looked for only where the plasmon lies under 5 eV.", "The absorption of a small sphere of it in water has no strong, clear peak between 0.5 and 5 eV, but rises to 71 μm² per μm³ by 5 eV. The sphere's plasmon needs ε₁ near −3.5 and a small ε₂.", "From 0.67 eV to 1.09 eV, ε₁ is negative for one polarisation and positive for another. But to count as hyperbolic it has to be larger in size than ε₂ in both, and no such range is 0.05 eV wide. Within that stretch it comes nearest at 0.84 eV, where ε is −22 + 62i across c and 21 + 70i along c."]}, "run_times": {"this_property": ["r²SCAN single point with independent-particle optics (12 atoms, 256 k-points, 91 empty bands, k·p interpolation between the k-points): 35 min on 4 vCPUs (AMD EPYC)."]}}